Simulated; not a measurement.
{"material": "amorphous SiO₂/largely crystalline HfO₂ with an oxide layer of 75% Ba and 25% Rb", "family": "dipole layers between amorphous silica and largely crystalline hafnia", "design": {"dopant": "Ba", "codopant": "Rb", "share": 25}, "added_cations_1e14_per_cm2": {"Ba": 5.44, "Rb": 1.81}, "method": "Learned potentials made this structure. NEP89 quenched the two films, and PET-MAD relaxed them, and then, with every mass set to 25 u, melted the middle of the stack at 5000 K, held it at 3200 K for 4.5 ps, cooled it to 1400 K in 9 ps and then to 100 K, and relaxed it. r²SCAN at 500 eV (PAW, Γ point, dipole correction) then relaxed it for up to 12 steps, towards 0.12 eV/Å. Atoms tagged 0 stayed where the potentials put them, and those tagged 2 moved as one body. The undoped stacks' and crystalline oxides' values were calculated beforehand in the DFT code, with the same PAW files. A threshold shift is the vacuum step of a blank, which is the same stack with a layer of HfO₂, less this stack's.", "check_against_measurements": "This method missed its check: for six elements, differences between mean shifts were 0.32 V off, where 0.25 was allowed and predicting no change gives 0.44. That supports a large change's direction, and not its size. The other quantities are unchecked. No measured shift was compared for Ba. No measured shift was compared for Rb.", "limits": "There is no silicon channel, gate metal or fixed charge, and the layer was put at the interface by hand. The potentials have no explicit long-range electrostatics. PET-MAD's energies favour large dipoles more than r²SCAN's do, so it probably exaggerates differences between layers. The slab's free faces can set its gap. The melt's height is fixed by an assumed volume for each oxide, which the added thickness mostly repeats.", "note": "This is one small glass. Its step scatters from glass to glass by 0.6 to 1.2 V, depending on the layer, so only the mean of many is a prediction. A state's shares are as the DFT code divides it among the atoms, and another division would give other shares.", "zero_of_the_shifts": "The blank only adds HfO₂ to HfO₂, which should shift nothing, yet its vacuum step lies 0.26 ± 0.05 V from that of the stack with no layer, for an unknown cause. So the zero of these shifts is unsure by about that much, and those from the blank were mostly more negative than the measured ones.", "threshold_shift_of_all_cells_V": {"mean": -1.419, "standard_error": 0.091, "cells": 123, "mean_from_the_stack_with_no_layer": -1.155}, "r2SCAN": {"vacuum_step_hafnia_less_silica_eV": 0.357, "slab_gap_eV": 3.449, "highest_filled_state_shares": {"O": 0.95, "Si": 0.0, "Hf": 0.05, "Ba": 0.0, "Rb": 0.0}, "lowest_empty_state_shares": {"O": 0.63, "Si": 0.11, "Hf": 0.03, "Ba": 0.16, "Rb": 0.07}, "threshold_shift_V": -2.002, "largest_force_left_eV_per_angstrom": 0.113, "dopants": {"Ba": {"effective_coordination_number": 5.03, "oxygen_bond_angstrom": 2.67, "share_of_its_oxygens_on_Si": 0.36, "share_of_its_oxygens_on_Hf": 0.64}, "Rb": {"effective_coordination_number": 5.82, "oxygen_bond_angstrom": 2.92, "share_of_its_oxygens_on_Si": 0.69, "share_of_its_oxygens_on_Hf": 0.38}}, "Si_O_Si_bridges": 45, "oxygens_on_one_Si": 6, "O_O_bonds": 0}, "structure_from_the_learned_potentials": {"cell_angstrom": [10.5, 10.5, 30.0], "elements": "O Si Si O O Si Si O O Si O O Si O O O O O Si O O O O O O O O O Si O O Si O O O Si Si O O O Si O O O Si O O Si O O Si Si Si O Si O O O O Si O O Si Si Si O Si Si O O O O O O Hf O Hf Hf O O O O Hf Hf O Hf O O O O O O Hf Hf O O Hf Hf O O Hf O O Hf Hf O O O O Hf Hf O O Hf O O Hf O O O O O Hf O O Hf O Hf O Hf O O O O Hf O O O Hf O O O O Hf O O Ba Ba O Rb Ba Rb Ba O Ba O O O Ba", "tags": "011101000001011010001111010101010000000011110111101000111001010111011001112211222121221112221211221122122221111211211122121212111222221211221121111111111111111", "positions_angstrom": [[0.079, 10.281, 7.838], [6.426, 3.803, 13.326], [6.78, 5.681, 10.924], [1.216, 3.53, 10.01], [1.404, 2.57, 7.634], [7.069, 3.312, 9.256], [5.028, 10.358, 7.202], [2.867, 2.865, 5.524], [10.083, 4.404, 7.858], [9.795, 4.608, 6.246], [2.537, 8.238, 8.606], [6.09, 2.139, 9.859], [1.362, 2.436, 6.012], [8.856, 8.652, 12.038], [4.768, 0.428, 11.262], [9.0, 10.304, 5.679], [7.859, 6.821, 10.49], [5.268, 10.115, 8.781], [1.043, 3.939, 8.434], [8.203, 4.44, 5.895], [8.689, 9.131, 9.378], [8.482, 3.306, 9.921], [1.944, 0.972, 10.58], [0.764, 9.165, 10.204], [4.459, 1.349, 6.898], [0.208, 10.447, 12.475], [0.972, 0.906, 5.622], [2.976, 6.683, 12.191], [0.024, 10.211, 6.2], [1.038, 6.731, 10.466], [4.045, 9.175, 6.669], [5.064, 2.029, 11.063], [6.815, 3.069, 7.678], [0.403, 8.743, 5.679], [2.076, 5.134, 8.039], [9.358, 0.05, 8.89], [3.682, 5.298, 8.261], [0.218, 3.483, 5.486], [10.279, 6.094, 5.796], [7.656, 1.917, 5.559], [4.034, 6.841, 10.951], [0.769, 7.965, 12.922], [7.261, 4.851, 12.249], [3.709, 2.861, 10.782], [0.621, 7.326, 6.419], [4.137, 8.427, 10.595], [5.782, 2.563, 12.41], [5.16, 9.66, 10.321], [6.599, 9.156, 10.908], [2.228, 7.192, 6.208], [10.084, 9.044, 13.072], [4.264, 2.882, 6.37], [7.805, 0.562, 6.424], [8.265, 0.832, 7.969], [0.652, 0.095, 10.913], [6.351, 4.768, 9.681], [3.764, 5.726, 9.833], [6.435, 10.212, 6.42], [4.238, 3.925, 7.627], [1.298, 6.654, 12.1], [4.31, 6.599, 7.507], [0.71, 5.405, 12.862], [3.308, 7.849, 7.217], [2.132, 2.549, 10.996], [1.106, 7.87, 9.283], [9.854, 0.83, 10.215], [7.058, 3.302, 6.107], [8.029, 8.424, 10.664], [5.505, 6.501, 11.535], [5.545, 3.432, 5.49], [0.199, 7.421, 8.004], [1.618, 2.721, 12.475], [9.421, 9.19, 14.518], [4.284, 3.796, 20.867], [4.24, 3.773, 22.989], [0.359, 3.776, 24.463], [5.766, 9.116, 20.312], [0.49, 5.614, 20.356], [5.656, 5.528, 22.506], [3.126, 5.523, 22.701], [2.8, 0.272, 24.511], [6.599, 0.594, 19.861], [6.904, 2.022, 24.089], [5.735, 6.798, 17.527], [8.378, 5.523, 22.701], [6.905, 9.022, 24.089], [9.532, 6.99, 20.867], [4.554, 5.428, 18.582], [10.213, 6.059, 18.518], [8.05, 7.271, 24.513], [5.609, 3.776, 24.461], [5.653, 2.026, 22.504], [3.011, 3.487, 18.283], [1.655, 9.02, 24.09], [10.027, 1.53, 18.572], [1.511, 9.73, 16.355], [1.655, 5.522, 24.091], [4.242, 7.273, 22.99], [1.402, 0.402, 20.268], [7.767, 8.903, 20.017], [1.655, 2.022, 24.089], [0.359, 0.276, 24.462], [9.829, 9.24, 18.383], [9.492, 3.773, 22.989], [9.491, 7.274, 22.989], [0.358, 7.277, 24.465], [0.404, 2.027, 22.505], [7.601, 3.208, 14.226], [9.388, 0.673, 20.908], [8.114, 9.42, 16.128], [5.57, 5.402, 20.342], [3.127, 9.022, 22.701], [9.79, 3.848, 20.887], [8.773, 7.42, 19.036], [8.05, 0.272, 24.512], [1.588, 3.815, 19.697], [8.514, 0.156, 19.206], [4.793, 2.405, 18.386], [2.8, 7.27, 24.514], [3.126, 2.025, 22.7], [4.717, 7.344, 20.867], [8.377, 9.024, 22.701], [1.114, 0.106, 17.986], [2.801, 3.772, 24.514], [6.571, 5.604, 16.22], [9.491, 0.274, 22.988], [4.168, 10.414, 20.842], [5.513, 2.222, 20.268], [7.789, 0.503, 17.239], [4.24, 0.274, 22.988], [5.608, 0.277, 24.462], [0.406, 5.527, 22.506], [8.377, 2.024, 22.699], [5.608, 7.276, 24.464], [2.297, 9.181, 20.625], [0.405, 9.026, 22.505], [5.444, 8.682, 18.448], [2.265, 1.728, 17.706], [6.906, 5.522, 24.09], [5.656, 9.026, 22.506], [1.75, 7.225, 20.328], [2.499, 4.499, 16.736], [8.051, 3.772, 24.513], [0.288, 2.161, 20.348], [5.171, 4.563, 13.922], [2.59, 9.301, 18.698], [2.015, 7.171, 17.38], [2.735, 4.121, 14.278], [6.501, 9.426, 15.12], [9.184, 5.856, 15.324], [4.308, 10.246, 16.853], [7.376, 0.496, 13.08], [7.028, 3.312, 17.18], [7.845, 7.756, 17.124], [9.641, 3.476, 12.026], [4.321, 7.486, 16.283], [6.729, 3.683, 19.944], [7.008, 6.356, 19.258], [5.548, 7.13, 14.213]]}, "structure_after_r2SCAN": {"cell_angstrom": [10.5, 10.5, 30.0], "elements": "O Si Si O O Si Si O O Si O O Si O O O O O Si O O O O O O O O O Si O O Si O O O Si Si O O O Si O O O Si O O Si O O Si Si Si O Si O O O O Si O O Si Si Si O Si Si O O O O O O Hf O Hf Hf O O O O Hf Hf O Hf O O O O O O Hf Hf O O Hf Hf O O Hf O O Hf Hf O O O O Hf Hf O O Hf O O Hf O O O O O Hf O O Hf O Hf O Hf O O O O Hf O O O Hf O O O O Hf O O Ba Ba O Rb Ba Rb Ba O Ba O O O Ba", "tags": "011101000001011010001111010101010000000011110111101000111001010111011001112211222121221112221211221122122221111211211122121212111222221211221121111111111111111", "positions_angstrom": [[0.079, 10.281, 7.838], [6.5, 3.852, 13.323], [6.844, 5.692, 10.89], [1.23, 3.564, 10.003], [1.404, 2.57, 7.634], [7.148, 3.344, 9.251], [5.028, 10.358, 7.202], [2.867, 2.865, 5.524], [10.083, 4.404, 7.858], [9.795, 4.608, 6.246], [2.537, 8.238, 8.606], [6.206, 2.189, 9.944], [1.362, 2.436, 6.012], [8.948, 8.73, 12.044], [4.82, 0.467, 11.255], [9.0, 10.304, 5.679], [7.936, 6.849, 10.536], [5.268, 10.115, 8.781], [1.043, 3.939, 8.434], [8.203, 4.44, 5.895], [8.704, 9.134, 9.377], [8.572, 3.345, 9.89], [1.991, 1.025, 10.45], [0.787, 9.184, 10.165], [4.459, 1.349, 6.898], [0.362, 10.515, 12.396], [0.972, 0.906, 5.622], [3.03, 6.659, 12.162], [0.024, 10.211, 6.2], [1.052, 6.732, 10.461], [4.045, 9.175, 6.669], [5.092, 2.08, 11.074], [6.815, 3.069, 7.678], [0.403, 8.743, 5.679], [2.076, 5.134, 8.039], [9.358, 0.05, 8.89], [3.682, 5.298, 8.261], [0.218, 3.483, 5.486], [10.279, 6.094, 5.796], [7.656, 1.917, 5.559], [4.092, 6.845, 10.947], [0.883, 8.008, 12.855], [7.312, 4.82, 12.174], [3.755, 2.882, 10.66], [0.621, 7.326, 6.419], [4.182, 8.437, 10.596], [5.661, 2.662, 12.472], [5.195, 9.679, 10.334], [6.64, 9.17, 10.918], [2.228, 7.192, 6.208], [10.247, 9.13, 13.01], [4.264, 2.882, 6.37], [7.805, 0.562, 6.424], [8.265, 0.832, 7.969], [0.723, 0.141, 10.824], [6.438, 4.82, 9.609], [3.797, 5.733, 9.822], [6.435, 10.212, 6.42], [4.238, 3.925, 7.627], [1.368, 6.66, 12.089], [4.31, 6.599, 7.507], [0.772, 5.437, 12.882], [3.308, 7.849, 7.217], [2.188, 2.581, 10.945], [1.112, 7.865, 9.283], [9.878, 0.845, 10.188], [7.058, 3.302, 6.107], [8.084, 8.452, 10.695], [5.564, 6.495, 11.5], [5.545, 3.432, 5.49], [0.199, 7.421, 8.004], [1.73, 2.743, 12.436], [9.742, 9.348, 14.487], [4.809, 4.385, 20.745], [4.803, 4.376, 22.858], [0.922, 4.378, 24.332], [6.296, 9.709, 20.177], [1.028, 6.187, 20.234], [6.219, 6.13, 22.375], [3.689, 6.125, 22.57], [3.363, 0.874, 24.38], [7.13, 1.197, 19.703], [7.467, 2.624, 23.958], [6.303, 7.339, 17.42], [8.94, 6.126, 22.57], [7.468, 9.624, 23.958], [10.092, 7.579, 20.75], [5.085, 6.0, 18.444], [10.749, 6.653, 18.397], [8.612, 7.874, 24.382], [6.172, 4.378, 24.33], [6.216, 2.628, 22.373], [3.483, 4.029, 18.107], [2.218, 9.623, 23.96], [10.556, 2.116, 18.425], [2.041, 10.263, 16.207], [2.218, 6.124, 23.961], [4.805, 7.876, 22.859], [1.944, 0.994, 20.101], [8.292, 9.506, 19.904], [2.218, 2.625, 23.958], [0.922, 0.878, 24.332], [10.326, 9.82, 18.23], [10.055, 4.375, 22.858], [10.054, 7.877, 22.858], [0.921, 7.88, 24.334], [0.967, 2.629, 22.375], [7.702, 3.172, 14.111], [9.924, 1.267, 20.769], [8.522, 9.916, 16.052], [6.086, 5.971, 20.219], [3.69, 9.624, 22.57], [10.337, 4.445, 20.752], [9.304, 8.007, 18.966], [8.613, 0.874, 24.381], [2.113, 4.379, 19.535], [9.04, 0.751, 19.074], [5.246, 2.947, 18.261], [3.363, 7.872, 24.383], [3.689, 2.627, 22.569], [5.232, 7.95, 20.73], [8.94, 9.626, 22.57], [1.632, 0.663, 17.83], [3.364, 4.374, 24.384], [7.153, 6.113, 16.093], [10.054, 0.876, 22.857], [4.727, 11.035, 20.7], [5.99, 2.781, 20.15], [8.271, 1.055, 17.103], [4.803, 0.876, 22.857], [6.171, 0.88, 24.331], [0.969, 6.13, 22.376], [8.94, 2.626, 22.568], [6.171, 7.879, 24.334], [2.843, 9.767, 20.497], [0.968, 9.629, 22.374], [5.984, 9.235, 18.307], [2.745, 2.313, 17.417], [7.468, 6.124, 23.96], [6.218, 9.628, 22.375], [2.286, 7.818, 20.179], [2.932, 5.084, 16.592], [8.614, 4.374, 24.383], [0.807, 2.742, 20.219], [5.386, 4.707, 14.047], [3.128, 9.896, 18.56], [2.605, 7.706, 17.313], [2.931, 4.142, 14.299], [6.924, 9.86, 15.032], [9.956, 6.364, 15.665], [4.812, 10.721, 16.646], [7.565, 0.671, 12.833], [7.426, 3.736, 17.036], [8.33, 8.274, 17.069], [9.728, 3.53, 12.095], [4.896, 7.957, 16.139], [7.21, 4.234, 19.773], [7.547, 6.929, 19.19], [6.095, 7.319, 14.144]]}, "run_times": ["melt and quench of 2 cells with the learned potential PET-MAD, 64 runs (159 atoms): 1,761 to 6,635 s each on 4 vCPUs (AMD EPYC, Intel Xeon).", "r²SCAN relaxation, 123 runs (159 atoms): 126 to 4,817 s each on 16 vCPUs (AMD EPYC, Intel Xeon).", "HSE06 single point, 4 runs (159 atoms): 655 to 1,001 s each on 16 vCPUs (Intel Xeon)."]}